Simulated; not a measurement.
{"material": "amorphous SiO₂/largely crystalline HfO₂ with an oxide layer of 75% In and 25% La", "family": "dipole layers between amorphous silica and largely crystalline hafnia", "design": {"dopant": "La", "codopant": "In", "share": 75}, "added_cations_1e14_per_cm2": {"In": 5.44, "La": 1.81}, "method": "Learned potentials made this structure. NEP89 quenched the two films, and PET-MAD relaxed them, and then, with every mass set to 25 u, melted the middle of the stack at 5000 K, held it at 3200 K for 4.5 ps, cooled it to 1400 K in 9 ps and then to 100 K, and relaxed it. r²SCAN at 500 eV (PAW, Γ point, dipole correction) then relaxed it for up to 12 steps, towards 0.12 eV/Å. Atoms tagged 0 stayed where the potentials put them, and those tagged 2 moved as one body. The undoped stacks' and crystalline oxides' values were calculated beforehand in the DFT code, with the same PAW files. A threshold shift is the vacuum step of a blank, which is the same stack with a layer of HfO₂, less this stack's.", "check_against_measurements": "This method missed its check: for six elements, differences between mean shifts were 0.32 V off, where 0.25 was allowed and predicting no change gives 0.44. That supports a large change's direction, and not its size. The other quantities are unchecked. No measured shift was compared for In.", "limits": "There is no silicon channel, gate metal or fixed charge, and the layer was put at the interface by hand. The potentials have no explicit long-range electrostatics. PET-MAD's energies favour large dipoles more than r²SCAN's do, so it probably exaggerates differences between layers. The slab's free faces can set its gap. The melt's height is fixed by an assumed volume for each oxide, which the added thickness mostly repeats.", "note": "This is one small glass. Its step scatters from glass to glass by 0.6 to 1.2 V, depending on the layer, so only the mean of many is a prediction. A state's shares are as the DFT code divides it among the atoms, and another division would give other shares.", "zero_of_the_shifts": "The blank only adds HfO₂ to HfO₂, which should shift nothing, yet its vacuum step lies 0.26 ± 0.05 V from that of the stack with no layer, for an unknown cause. So the zero of these shifts is unsure by about that much, and those from the blank were mostly more negative than the measured ones. This layer's mean shift is negative from the blank and positive from the stack with no layer, so the calculation doesn't show which way it moves a threshold.", "threshold_shift_of_all_cells_V": {"mean": -0.252, "standard_error": 0.069, "cells": 127, "mean_from_the_stack_with_no_layer": 0.016}, "r2SCAN": {"vacuum_step_hafnia_less_silica_eV": -0.66, "slab_gap_eV": 2.524, "highest_filled_state_shares": {"Si": 0.0, "O": 0.95, "Hf": 0.05, "La": 0.0, "In": 0.0}, "lowest_empty_state_shares": {"Si": 0.03, "O": 0.55, "Hf": 0.05, "La": 0.02, "In": 0.35}, "threshold_shift_V": -0.884, "largest_force_left_eV_per_angstrom": 0.117, "dopants": {"In": {"effective_coordination_number": 4.45, "oxygen_bond_angstrom": 2.125, "share_of_its_oxygens_on_Si": 0.43, "share_of_its_oxygens_on_Hf": 0.52}, "La": {"effective_coordination_number": 4.9, "oxygen_bond_angstrom": 2.419, "share_of_its_oxygens_on_Si": 0.22, "share_of_its_oxygens_on_Hf": 0.78}}, "Si_O_Si_bridges": 43, "oxygens_on_one_Si": 10, "O_O_bonds": 0}, "structure_from_the_learned_potentials": {"cell_angstrom": [10.5, 10.5, 29.0], "elements": "Si O Si Si Si O O O O Si O O Si O O O O O Si O O Si O O Si Si O Si O Si O O O O Si O O Si O Si O O O Si Si O Si Si Si O Si O O O Si O O O O O O O O Si O O O O O Si O O Hf O Hf O O O O O O Hf O O O Hf Hf O Hf O O Hf Hf Hf O O Hf O Hf O O Hf Hf Hf O Hf O O O Hf O O Hf Hf Hf O O O O O O Hf O O Hf O O O O O O O O O O Hf O O Hf Hf O O O O O O O La In O O In O O O In O In O La In O In O", "tags": "00001001110001000001110011011001110110111000011011000011100110111100100022121212221221212222211121112112212222112212212112211122222111111211111111111111111111111111", "positions_angstrom": [[8.664, 9.329, 6.204], [10.185, 8.838, 6.143], [7.684, 6.596, 6.057], [7.259, 2.282, 8.483], [9.29, 7.321, 11.013], [2.057, 10.131, 6.125], [5.978, 1.662, 7.69], [3.674, 6.616, 12.407], [1.008, 4.656, 12.542], [2.791, 2.385, 9.049], [9.453, 3.037, 5.211], [3.985, 9.291, 7.601], [4.941, 5.082, 6.231], [9.853, 10.123, 9.702], [10.035, 4.465, 7.46], [1.264, 8.725, 8.189], [8.048, 9.364, 7.724], [1.68, 3.224, 8.257], [7.469, 8.053, 8.524], [3.344, 0.635, 12.518], [3.76, 7.35, 9.757], [2.148, 0.717, 11.5], [6.226, 5.941, 5.714], [8.746, 0.332, 5.594], [5.248, 4.382, 9.176], [4.542, 6.695, 11.07], [8.416, 2.32, 7.368], [8.508, 0.209, 10.43], [4.146, 3.208, 9.307], [5.539, 1.998, 6.144], [4.389, 0.881, 5.873], [9.333, 5.752, 11.5], [0.251, 7.811, 10.497], [7.902, 1.497, 9.709], [3.386, 0.126, 6.915], [2.207, 1.98, 10.498], [0.551, 4.826, 9.914], [2.026, 5.938, 6.078], [7.272, 9.694, 10.532], [5.894, 9.322, 11.326], [6.73, 3.712, 9.057], [6.88, 1.986, 5.221], [7.811, 8.13, 5.456], [4.512, 8.522, 8.902], [0.859, 4.606, 8.374], [8.866, 0.622, 11.958], [9.882, 1.762, 12.492], [1.22, 8.806, 6.568], [10.432, 4.532, 11.364], [5.16, 5.3, 10.509], [9.922, 4.499, 5.831], [8.8, 5.603, 5.435], [1.813, 5.718, 7.679], [5.887, 7.891, 8.383], [6.764, 3.737, 14.37], [9.779, 3.048, 11.524], [5.812, 9.949, 12.784], [4.932, 5.23, 7.834], [3.539, 5.602, 5.612], [1.828, 9.892, 10.581], [9.673, 1.899, 14.08], [0.9, 5.006, 5.314], [4.804, 9.608, 10.131], [0.696, 9.155, 9.676], [8.2, 7.556, 9.879], [8.855, 8.06, 12.395], [4.967, 3.49, 5.92], [1.839, 7.519, 5.825], [7.946, 3.648, 15.575], [8.409, 1.913, 5.797], [7.998, 6.759, 7.672], [3.024, 1.074, 8.158], [6.239, 5.239, 22.264], [7.351, 3.49, 21.973], [3.657, 0.076, 19.83], [10.072, 10.487, 21.776], [5.43, 4.42, 14.932], [7.682, 1.74, 23.787], [6.843, 0.781, 16.926], [4.873, 1.737, 23.739], [10.071, 3.482, 21.771], [3.575, 10.487, 23.362], [3.465, 4.802, 19.905], [2.103, 10.486, 21.97], [7.353, 10.492, 21.974], [1.787, 5.648, 17.007], [0.988, 1.736, 22.252], [9.835, 1.763, 16.771], [0.989, 8.737, 22.255], [2.431, 8.738, 23.785], [2.43, 1.739, 23.778], [8.827, 3.487, 23.36], [0.989, 5.236, 22.254], [1.943, 3.481, 19.631], [9.201, 6.727, 14.652], [0.608, 4.778, 15.508], [6.24, 8.741, 22.262], [8.301, 10.013, 15.024], [0.088, 6.859, 19.534], [10.412, 6.297, 17.508], [4.823, 10.49, 21.779], [6.87, 7.112, 18.975], [3.759, 6.854, 19.821], [8.826, 10.489, 23.362], [7.684, 5.238, 23.789], [3.132, 10.398, 16.619], [10.125, 1.738, 23.732], [4.874, 5.238, 23.738], [2.102, 6.987, 21.971], [6.237, 1.74, 22.263], [7.046, 8.688, 17.659], [7.341, 4.641, 13.173], [3.576, 6.986, 23.363], [3.573, 3.487, 23.362], [0.118, 0.084, 19.526], [10.07, 6.986, 21.772], [4.873, 8.736, 23.735], [1.379, 10.353, 15.638], [2.43, 5.237, 23.784], [6.534, 2.104, 14.17], [6.13, 1.65, 19.978], [8.829, 6.987, 23.363], [7.683, 8.743, 23.789], [0.824, 1.836, 20.16], [5.161, 3.504, 19.636], [6.121, 5.315, 20.102], [4.822, 6.987, 21.779], [10.125, 5.235, 23.728], [4.822, 3.487, 21.78], [2.102, 3.489, 21.967], [10.125, 8.732, 23.731], [0.799, 5.103, 20.173], [8.785, 0.099, 19.006], [6.323, 8.796, 20.09], [2.101, 6.84, 18.61], [6.822, 10.465, 18.791], [3.494, 2.18, 19.752], [7.351, 6.99, 21.979], [5.294, 5.461, 16.605], [8.226, 1.5, 15.711], [5.871, 7.645, 11.502], [8.69, 6.79, 19.43], [3.407, 6.166, 15.907], [3.307, 8.717, 20.243], [7.172, 5.96, 17.172], [1.856, 3.778, 17.657], [5.079, 3.908, 17.727], [10.351, 9.397, 14.153], [4.78, 0.879, 13.93], [6.0, 7.282, 14.728], [4.394, 9.391, 15.289], [3.806, 7.515, 14.258], [0.569, 8.744, 20.109], [1.996, 0.091, 18.445], [3.554, 1.513, 15.621], [8.967, 5.419, 16.285], [4.881, 6.852, 18.207], [6.553, 9.084, 15.731], [4.637, 10.334, 18.169], [1.107, 2.361, 15.604], [0.59, 6.083, 13.87], [1.63, 7.79, 14.236], [7.476, 6.682, 13.336], [0.823, 0.962, 12.469]]}, "structure_after_r2SCAN": {"cell_angstrom": [10.5, 10.5, 29.0], "elements": "Si O Si Si Si O O O O Si O O Si O O O O O Si O O Si O O Si Si O Si O Si O O O O Si O O Si O Si O O O Si Si O Si Si Si O Si O O O Si O O O O O O O O Si O O O O O Si O O Hf O Hf O O O O O O Hf O O O Hf Hf O Hf O O Hf Hf Hf O O Hf O Hf O O Hf Hf Hf O Hf O O O Hf O O Hf Hf Hf O O O O O O Hf O O Hf O O O O O O O O O O Hf O O Hf Hf O O O O O O O La In O O In O O O In O In O La In O In O", "tags": "00001001110001000001110011011001110110111000011011000011100110111100100022121212221221212222211121112112212222112212212112211122222111111211111111111111111111111111", "positions_angstrom": [[8.664, 9.329, 6.204], [10.185, 8.838, 6.143], [7.684, 6.596, 6.057], [7.259, 2.282, 8.483], [9.27, 7.324, 10.996], [2.057, 10.131, 6.125], [5.978, 1.662, 7.69], [3.586, 6.605, 12.331], [0.945, 4.543, 12.555], [2.797, 2.388, 9.044], [9.453, 3.037, 5.211], [3.985, 9.291, 7.601], [4.941, 5.082, 6.231], [9.812, 10.092, 9.63], [10.035, 4.465, 7.46], [1.264, 8.725, 8.189], [8.048, 9.364, 7.724], [1.68, 3.224, 8.257], [7.469, 8.053, 8.524], [3.287, 0.552, 12.466], [3.735, 7.352, 9.718], [2.085, 0.736, 11.479], [6.226, 5.941, 5.714], [8.746, 0.332, 5.594], [5.251, 4.382, 9.173], [4.493, 6.694, 11.034], [8.416, 2.32, 7.368], [8.478, 0.166, 10.375], [4.151, 3.206, 9.306], [5.539, 1.998, 6.144], [4.389, 0.881, 5.873], [9.385, 5.774, 11.536], [0.228, 7.808, 10.473], [7.873, 1.473, 9.698], [3.386, 0.126, 6.915], [2.196, 1.997, 10.485], [0.55, 4.858, 9.904], [2.026, 5.938, 6.078], [7.233, 9.657, 10.465], [5.86, 9.346, 11.306], [6.735, 3.714, 9.052], [6.88, 1.986, 5.221], [7.811, 8.13, 5.456], [4.512, 8.522, 8.902], [0.859, 4.606, 8.374], [8.869, 0.572, 11.891], [9.806, 1.792, 12.393], [1.22, 8.806, 6.568], [10.418, 4.502, 11.33], [5.156, 5.317, 10.489], [9.922, 4.499, 5.831], [8.8, 5.603, 5.435], [1.813, 5.718, 7.679], [5.887, 7.891, 8.383], [6.588, 3.826, 14.201], [9.702, 3.04, 11.372], [5.795, 10.011, 12.741], [4.932, 5.23, 7.834], [3.539, 5.602, 5.612], [1.754, 9.915, 10.573], [9.51, 2.003, 13.947], [0.9, 5.006, 5.314], [4.767, 9.62, 10.118], [0.665, 9.148, 9.656], [8.174, 7.498, 9.866], [8.765, 8.104, 12.313], [4.967, 3.49, 5.92], [1.839, 7.519, 5.825], [7.746, 3.74, 15.424], [8.409, 1.913, 5.797], [7.998, 6.759, 7.672], [3.024, 1.074, 8.158], [6.052, 5.328, 22.043], [7.164, 3.578, 21.752], [3.437, 0.155, 19.658], [9.885, 10.576, 21.555], [5.239, 4.499, 14.735], [7.495, 1.829, 23.566], [6.635, 0.847, 16.718], [4.686, 1.825, 23.518], [9.884, 3.571, 21.551], [3.388, 10.575, 23.141], [3.274, 4.888, 19.703], [1.916, 10.574, 21.749], [7.166, 10.58, 21.753], [1.581, 5.738, 16.839], [0.8, 1.825, 22.032], [9.654, 1.881, 16.618], [0.802, 8.825, 22.034], [2.244, 8.826, 23.564], [2.243, 1.828, 23.558], [8.64, 3.575, 23.139], [0.802, 5.324, 22.033], [1.755, 3.563, 19.437], [9.014, 6.803, 14.533], [0.369, 4.834, 15.391], [6.053, 8.829, 22.041], [8.148, 10.109, 14.885], [-0.11, 6.955, 19.333], [10.242, 6.501, 17.279], [4.636, 10.578, 21.558], [6.689, 7.177, 18.795], [3.563, 6.936, 19.622], [8.639, 10.578, 23.141], [7.497, 5.326, 23.569], [2.96, 10.461, 16.478], [9.938, 1.826, 23.511], [4.686, 5.327, 23.517], [1.914, 7.075, 21.751], [6.05, 1.828, 22.042], [6.882, 8.761, 17.482], [7.185, 4.719, 13.001], [3.389, 7.074, 23.143], [3.386, 3.575, 23.142], [-0.092, 0.179, 19.316], [9.883, 7.074, 21.551], [4.686, 8.825, 23.514], [1.198, 10.404, 15.52], [2.243, 5.325, 23.563], [6.382, 2.192, 14.001], [5.963, 1.748, 19.761], [8.642, 7.076, 23.142], [7.496, 8.832, 23.568], [0.635, 1.92, 19.944], [4.969, 3.588, 19.42], [5.928, 5.394, 19.888], [4.635, 7.076, 21.558], [9.938, 5.323, 23.508], [4.635, 3.576, 21.559], [1.915, 3.577, 21.746], [9.938, 8.821, 23.51], [0.611, 5.194, 19.949], [8.583, 0.173, 18.783], [6.153, 8.877, 19.891], [1.911, 6.924, 18.428], [6.617, 10.542, 18.601], [3.308, 2.266, 19.546], [7.164, 7.079, 21.758], [5.1, 5.559, 16.41], [8.055, 1.603, 15.558], [5.811, 7.665, 11.492], [8.501, 6.743, 19.195], [3.2, 6.247, 15.744], [3.098, 8.795, 20.073], [6.963, 6.032, 16.992], [1.664, 3.86, 17.467], [4.858, 4.0, 17.514], [10.177, 9.414, 14.095], [4.676, 0.944, 13.873], [5.809, 7.333, 14.614], [4.221, 9.455, 15.153], [3.609, 7.604, 14.129], [0.353, 8.842, 19.886], [1.809, 0.174, 18.264], [3.364, 1.584, 15.492], [8.774, 5.509, 16.171], [4.694, 6.951, 18.013], [6.407, 9.145, 15.553], [4.446, 10.395, 18.013], [0.959, 2.45, 15.451], [0.367, 6.088, 13.731], [1.442, 7.798, 14.025], [7.296, 6.756, 13.223], [0.782, 1.066, 12.444]]}, "run_times": ["melt and quench of 2 cells with the learned potential PET-MAD, 64 runs (164 atoms): 2,007 to 5,425 s each on 4 vCPUs (AMD EPYC, Intel Xeon).", "r²SCAN relaxation, 127 runs (164 atoms): 134 to 1,088 s each on 16 vCPUs (AMD EPYC, Intel Xeon).", "HSE06 single point, 4 runs (164 atoms): 428 to 749 s each on 16 vCPUs (AMD EPYC)."]}